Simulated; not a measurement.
{"material": "amorphous SiO₂/largely crystalline HfO₂ with an oxide layer of 50% Mg and 50% Sr, at 10.9×10¹⁴ cations/cm²", "family": "thinner and thicker dipole layers between amorphous silica and largely crystalline hafnia", "design": {"dopant": "Mg", "codopant": "Sr", "share": 50, "cations": 12}, "added_cations_1e14_per_cm2": {"Mg": 5.44, "Sr": 5.44}, "method": "Learned potentials made this structure. NEP89 quenched the two films, and PET-MAD relaxed them, and then, with every mass set to 25 u, melted the middle of the stack at 5000 K, held it at 3200 K for 4.5 ps, cooled it to 1400 K in 9 ps and then to 100 K, and relaxed it. r²SCAN at 500 eV (PAW, Γ point, dipole correction) then relaxed it for up to 12 steps, towards 0.12 eV/Å. Atoms tagged 0 stayed where the potentials put them, and those tagged 2 moved as one body. The undoped stacks' and crystalline oxides' values were calculated beforehand in the DFT code, with the same PAW files. A threshold shift is the vacuum step of a blank, which is the same stack with a layer of HfO₂, less this stack's. The blank's layer has as many cations as this one. What HSE06 adds to the blank is taken from a blank with eight. No cell was tested for whether bonds still join the silica to the hafnia.", "check_against_measurements": "At this dose the method failed its check. With La, Al and Y, mean shifts from the blank were 0.37 V off, where predicting no shift gives 0.29, though the three came out in the measured order. From the stack with no layer, which wasn't the check's zero, they were 0.20 V off. The measured values were interpolated or scaled from other doses, and the other elements and quantities are unchecked at this one. Measured with Mg alone, in other stacks: −0.2 V (Ritzenthaler et al., ICICDT 2015) and −0.5 V (Sato et al., VLSI Symposium 2008), both at unknown doses. Measured with Sr alone, in other stacks: the most negative of five caps of unknown dose (Kirsch et al., Applied Physics Letters, 2008), whose shifts were 0.25 to 0.6 V in size (Sivasubramani et al., VLSI Symposium 2007).", "limits": "There is no silicon channel, gate metal or fixed charge, and the layer was put at the interface by hand. The potentials have no explicit long-range electrostatics. PET-MAD's energies favour large dipoles more than r²SCAN's do, so it probably exaggerates differences between layers. The slab's free faces can set its gap. The melt's height is fixed by an assumed volume for each oxide, which the added thickness mostly repeats.", "note": "This is one small glass. Its step scatters from glass to glass by 0.6 to 1.2 V, depending on the layer, so only the mean of many is a prediction. A state's shares are as the DFT code divides it among the atoms, and another division would give other shares.", "zero_of_the_shifts": "The blank only adds HfO₂ to HfO₂, which should shift nothing, yet its vacuum step lies 0.41 ± 0.05 V from that of the stack with no layer, for an unknown cause. So the zero of these shifts is unsure by about that much, and those from the blank were mostly more negative than the measured ones.", "threshold_shift_of_all_cells_V": {"mean": -1.234, "standard_error": 0.091, "cells": 128, "mean_from_the_stack_with_no_layer": -0.824}, "r2SCAN": {"vacuum_step_hafnia_less_silica_eV": -0.791, "slab_gap_eV": 4.119, "highest_filled_state_shares": {"Si": 0.0, "O": 0.95, "Hf": 0.03, "Sr": 0.01, "Mg": 0.0}, "lowest_empty_state_shares": {"Si": 0.02, "O": 0.48, "Hf": 0.4, "Sr": 0.06, "Mg": 0.03}, "threshold_shift_V": -0.793, "largest_force_left_eV_per_angstrom": 0.083, "dopants": {"Mg": {"effective_coordination_number": 3.82, "oxygen_bond_angstrom": 2.008, "share_of_its_oxygens_on_Si": 0.81, "share_of_its_oxygens_on_Hf": 0.24}, "Sr": {"effective_coordination_number": 6.11, "oxygen_bond_angstrom": 2.583, "share_of_its_oxygens_on_Si": 0.42, "share_of_its_oxygens_on_Hf": 0.65}}, "Si_O_Si_bridges": 39, "oxygens_on_one_Si": 18, "O_O_bonds": 0}, "structure_from_the_learned_potentials": {"cell_angstrom": [10.5, 10.5, 30.0], "elements": "Si Si O O O O O Si O O Si O O O Si O O O Si O O Si Si O O O O Si O O O O Si O Si O Si O Si O O O O O Si O Si Si Si O O Si Si O O O O O O Si O O O O O Si O Si Si O Si O O O O Hf O Hf Hf Hf O O O O O O Hf Hf Hf O O O Hf Hf Hf O O O O O Hf O O O O Hf Hf O O Hf O Hf O O O Hf Hf O O O Hf Hf O O Hf O Hf Hf O Hf O Hf O O O O O O O O O O O O Sr Sr O Sr O Mg O Sr Mg Mg Mg O O Mg O Sr O O O O Sr O Mg O", "tags": "000111010100000011001001000110110001111011011111100000000101101100010110222122122112112112122112112122221111222212121212121111222122111111112222111111111111111111111111", "positions_angstrom": [[7.484, 8.54, 6.407], [7.099, 0.85, 6.395], [1.597, 6.34, 6.064], [3.27, 2.386, 12.786], [5.378, 3.888, 12.303], [7.842, 8.109, 10.605], [4.735, 9.194, 9.073], [2.118, 8.96, 11.998], [6.748, 2.186, 5.529], [8.589, 10.247, 11.801], [2.865, 2.581, 6.532], [6.34, 3.605, 7.639], [8.898, 7.745, 6.453], [1.711, 3.65, 6.095], [1.023, 4.974, 6.706], [5.766, 0.5, 7.295], [1.96, 4.86, 12.645], [4.174, 6.035, 11.441], [5.43, 6.338, 6.17], [4.28, 2.982, 5.892], [6.659, 6.242, 12.203], [6.027, 9.98, 8.545], [9.657, 0.68, 8.225], [10.227, 2.413, 11.732], [5.428, 6.012, 7.785], [2.886, 7.628, 8.021], [1.308, 4.886, 8.308], [4.612, 2.411, 11.93], [1.838, 6.342, 10.342], [9.919, 5.189, 6.514], [6.809, 10.454, 9.901], [9.508, 2.787, 15.583], [6.574, 5.019, 8.422], [10.076, 2.051, 9.02], [5.82, 3.424, 6.098], [1.801, 1.146, 10.181], [8.193, 9.619, 10.314], [6.966, 7.548, 15.245], [2.55, 6.072, 11.759], [6.456, 7.503, 5.741], [4.238, 2.468, 10.351], [9.963, 5.47, 10.634], [7.07, 8.876, 7.955], [2.253, 7.426, 12.65], [5.653, 5.278, 11.453], [6.252, 4.871, 9.993], [8.581, 3.704, 14.575], [6.164, 8.945, 15.167], [9.667, 9.478, 12.835], [3.097, 2.569, 8.131], [2.08, 8.963, 5.935], [1.762, 10.338, 6.766], [2.645, 7.499, 6.417], [8.332, 1.097, 7.415], [2.472, 10.2, 8.209], [7.482, 9.965, 5.595], [10.321, 6.966, 8.465], [2.72, 8.856, 10.495], [4.007, 6.961, 5.727], [0.565, 5.842, 9.465], [3.098, 9.68, 13.016], [2.395, 1.121, 6.011], [9.383, 9.996, 9.291], [1.614, 3.458, 10.244], [0.201, 0.15, 7.095], [9.241, 6.435, 7.344], [7.943, 5.784, 8.035], [0.505, 2.188, 10.391], [3.154, 8.936, 8.943], [9.578, 0.034, 14.057], [2.766, 2.412, 9.692], [5.884, 4.93, 5.443], [5.784, 4.191, 22.541], [5.787, 7.691, 22.534], [8.312, 0.698, 22.735], [0.943, 7.548, 20.405], [8.309, 7.696, 22.732], [4.528, 0.691, 24.118], [6.085, 0.742, 20.318], [9.778, 4.194, 24.13], [3.058, 7.688, 22.725], [9.695, 8.571, 19.338], [6.878, 7.995, 18.738], [0.537, 0.704, 22.537], [1.724, 2.054, 14.986], [1.958, 5.938, 20.974], [4.529, 4.189, 24.124], [8.546, 6.77, 19.381], [0.758, 9.013, 17.289], [5.818, 2.443, 24.498], [10.111, 5.955, 20.248], [0.534, 4.191, 22.547], [9.778, 7.694, 24.119], [0.087, 1.023, 15.47], [0.788, 4.116, 20.273], [3.378, 2.437, 24.553], [1.744, 0.074, 18.501], [6.808, 2.533, 20.916], [0.57, 9.446, 24.481], [4.466, 9.599, 20.195], [1.946, 9.442, 23.014], [0.536, 7.69, 22.536], [3.062, 0.694, 22.728], [3.379, 9.439, 24.539], [9.385, 8.29, 16.678], [2.798, 0.482, 20.056], [5.573, 7.961, 20.402], [9.794, 3.028, 19.736], [8.628, 5.949, 24.552], [9.781, 0.695, 24.122], [5.789, 0.701, 22.539], [1.942, 2.441, 23.027], [1.523, 7.554, 16.034], [5.817, 9.442, 24.486], [4.434, 1.59, 19.496], [7.194, 5.944, 23.023], [2.063, 5.962, 17.21], [8.309, 4.194, 22.744], [1.735, 4.793, 15.646], [3.379, 5.944, 24.55], [8.088, 9.552, 17.723], [7.196, 9.446, 23.022], [1.86, 2.265, 20.792], [9.361, 4.811, 13.668], [5.9, 4.511, 20.391], [1.726, 9.422, 20.936], [4.527, 7.689, 24.113], [1.942, 5.938, 23.026], [8.631, 9.445, 24.55], [2.573, 3.67, 14.324], [0.568, 5.946, 24.498], [7.194, 2.445, 23.029], [6.702, 9.918, 16.399], [4.764, 6.137, 20.174], [8.435, 5.618, 17.921], [6.98, 9.434, 20.98], [7.258, 5.962, 20.804], [7.567, 0.607, 18.942], [3.915, 5.701, 17.189], [1.691, 4.422, 18.54], [8.63, 2.444, 24.557], [5.818, 5.943, 24.49], [0.57, 2.441, 24.501], [3.058, 4.19, 22.741], [8.321, 3.165, 17.862], [3.947, 0.721, 14.555], [7.662, 2.64, 13.723], [9.925, 0.704, 20.28], [9.775, 0.286, 17.212], [8.875, 7.281, 15.033], [1.653, 7.602, 18.553], [5.532, 8.612, 11.893], [0.009, 4.288, 12.166], [6.031, 3.631, 14.244], [8.558, 6.652, 11.71], [1.506, 10.035, 15.677], [4.549, 8.779, 15.256], [7.398, 0.86, 13.077], [5.583, 1.255, 12.394], [3.811, 3.304, 17.718], [4.363, 3.266, 15.17], [6.018, 3.984, 18.548], [6.496, 9.749, 13.794], [9.263, 7.955, 13.195], [6.196, 6.027, 16.944], [7.383, 4.429, 15.45], [2.659, 8.492, 14.792], [0.59, 9.458, 12.044]]}, "structure_after_r2SCAN": {"cell_angstrom": [10.5, 10.5, 30.0], "elements": "Si Si O O O O O Si O O Si O O O Si O O O Si O O Si Si O O O O Si O O O O Si O Si O Si O Si O O O O O Si O Si Si Si O O Si Si O O O O O O Si O O O O O Si O Si Si O Si O O O O Hf O Hf Hf Hf O O O O O O Hf Hf Hf O O O Hf Hf Hf O O O O O Hf O O O O Hf Hf O O Hf O Hf O O O Hf Hf O O O Hf Hf O O Hf O Hf Hf O Hf O Hf O O O O O O O O O O O O Sr Sr O Sr O Mg O Sr Mg Mg Mg O O Mg O Sr O O O O Sr O Mg O", "tags": "000111010100000011001001000110110001111011011111100000000101101100010110222122122112112112122112112122221111222212121212121111222122111111112222111111111111111111111111", "positions_angstrom": [[7.484, 8.54, 6.407], [7.099, 0.85, 6.395], [1.597, 6.34, 6.064], [3.353, 2.306, 12.732], [5.398, 3.9, 12.28], [7.871, 8.099, 10.602], [4.735, 9.194, 9.073], [2.243, 8.965, 11.999], [6.748, 2.186, 5.529], [8.742, 10.244, 11.737], [2.865, 2.581, 6.532], [6.34, 3.605, 7.639], [8.898, 7.745, 6.453], [1.711, 3.65, 6.095], [1.023, 4.974, 6.706], [5.766, 0.5, 7.295], [2.103, 4.844, 12.608], [4.249, 6.084, 11.412], [5.43, 6.338, 6.17], [4.28, 2.982, 5.892], [6.734, 6.199, 12.236], [6.027, 9.98, 8.545], [9.657, 0.68, 8.225], [10.271, 2.439, 11.732], [5.428, 6.012, 7.785], [2.886, 7.628, 8.021], [1.308, 4.886, 8.308], [4.702, 2.391, 11.894], [1.876, 6.338, 10.329], [9.919, 5.189, 6.514], [6.841, 10.436, 9.896], [9.733, 2.71, 15.456], [6.574, 5.019, 8.422], [10.076, 2.051, 9.02], [5.82, 3.424, 6.098], [1.818, 1.147, 10.174], [8.236, 9.601, 10.295], [7.368, 7.59, 15.217], [2.624, 6.085, 11.73], [6.456, 7.503, 5.741], [4.291, 2.439, 10.319], [10.008, 5.47, 10.641], [7.07, 8.876, 7.955], [2.314, 7.424, 12.639], [5.704, 5.289, 11.452], [6.284, 4.875, 9.991], [8.785, 3.702, 14.548], [6.518, 8.959, 15.066], [9.8, 9.488, 12.802], [3.097, 2.569, 8.131], [2.08, 8.963, 5.935], [1.762, 10.338, 6.766], [2.645, 7.499, 6.417], [8.332, 1.097, 7.415], [2.472, 10.2, 8.209], [7.482, 9.965, 5.595], [10.321, 6.966, 8.465], [2.715, 8.827, 10.469], [4.007, 6.961, 5.727], [0.588, 5.849, 9.463], [3.375, 9.605, 12.916], [2.395, 1.121, 6.011], [9.402, 9.957, 9.242], [1.65, 3.461, 10.236], [0.201, 0.15, 7.095], [9.241, 6.435, 7.344], [7.943, 5.784, 8.035], [0.532, 2.196, 10.381], [3.154, 8.936, 8.943], [9.72, 0.021, 14.039], [2.799, 2.402, 9.699], [5.884, 4.93, 5.443], [6.542, 4.209, 22.387], [6.544, 7.71, 22.38], [9.07, 0.716, 22.581], [1.68, 7.543, 20.246], [9.067, 7.714, 22.578], [5.286, 0.709, 23.964], [6.743, 0.78, 20.186], [10.535, 4.212, 23.976], [3.816, 7.706, 22.571], [10.478, 8.548, 19.172], [7.555, 8.028, 18.597], [1.295, 0.722, 22.383], [1.969, 2.073, 14.979], [2.686, 5.941, 20.819], [5.287, 4.207, 23.97], [9.269, 6.792, 19.185], [1.253, 8.98, 17.208], [6.576, 2.461, 24.344], [10.823, 5.949, 20.057], [1.291, 4.209, 22.393], [10.536, 7.712, 23.965], [0.383, 0.973, 15.371], [1.474, 4.1, 20.142], [4.136, 2.455, 24.399], [2.342, 0.086, 18.37], [7.513, 2.56, 20.75], [1.327, 9.464, 24.327], [5.168, 9.622, 20.092], [2.704, 9.46, 22.86], [1.293, 7.708, 22.382], [3.82, 0.712, 22.574], [4.137, 9.457, 24.385], [9.836, 8.292, 16.558], [3.456, 0.488, 19.889], [6.297, 8.019, 20.291], [10.501, 2.993, 19.59], [9.386, 5.967, 24.398], [10.539, 0.713, 23.968], [6.546, 0.719, 22.385], [2.7, 2.459, 22.873], [1.928, 7.519, 15.938], [6.575, 9.46, 24.332], [5.102, 1.561, 19.31], [7.952, 5.962, 22.869], [2.604, 5.929, 17.068], [9.067, 4.213, 22.59], [1.966, 4.808, 15.572], [4.137, 5.962, 24.396], [8.513, 9.571, 17.493], [7.954, 9.464, 22.868], [2.606, 2.299, 20.643], [9.56, 4.896, 13.73], [6.578, 4.567, 20.276], [2.472, 9.41, 20.785], [5.284, 7.707, 23.959], [2.699, 5.957, 22.872], [9.388, 9.463, 24.396], [2.805, 3.664, 14.278], [1.326, 5.964, 24.344], [7.952, 2.463, 22.875], [7.048, 9.976, 16.277], [5.5, 6.211, 19.951], [9.085, 5.631, 17.742], [7.726, 9.47, 20.82], [7.99, 5.978, 20.633], [8.139, 0.623, 18.754], [4.431, 5.61, 16.784], [2.404, 4.402, 18.425], [9.388, 2.462, 24.403], [6.575, 5.961, 24.336], [1.328, 2.459, 24.346], [3.816, 4.208, 22.587], [8.882, 3.162, 17.812], [4.134, 0.707, 14.518], [7.853, 2.746, 13.594], [10.56, 0.646, 20.087], [10.27, 0.273, 17.148], [9.272, 7.163, 14.953], [2.372, 7.611, 18.388], [5.629, 8.652, 11.904], [0.129, 4.308, 12.172], [6.24, 3.726, 14.187], [8.621, 6.657, 11.706], [1.854, 10.009, 15.509], [4.9, 8.761, 15.14], [7.593, 0.938, 12.99], [5.74, 1.285, 12.345], [4.45, 3.268, 17.583], [4.599, 3.187, 15.052], [6.615, 4.0, 18.452], [6.8, 9.751, 13.681], [9.455, 7.942, 13.102], [6.688, 6.091, 16.983], [7.608, 4.373, 15.476], [3.007, 8.448, 14.672], [0.766, 9.563, 12.101]]}, "run_times": ["melt and quench of 2 cells with the learned potential PET-MAD, 64 runs (168 atoms): 3,238 to 5,884 s each on 4 vCPUs (AMD EPYC, Intel Xeon).", "r²SCAN relaxation, 128 runs (168 atoms): 125 to 979 s each on 16 vCPUs (AMD EPYC, Intel Xeon).", "HSE06 single point, 4 runs (168 atoms): 448 to 914 s each on 16 vCPUs (AMD EPYC, Intel Xeon)."]}